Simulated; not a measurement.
{"material": "amorphous Sc₂O₃", "defect": "Yb in place of Sc", "method": "These results are calculated by density functional theory, in the hybrid HSE06 unless a key names another functional. The film is modelled by 6 periodic cells, with no surface, which were chosen from 11 for a low energy and a wide gap. First the learned potential PET-MAD-S 1.6 quenched them from the melt at about 300 K/ps, with springs to keep hot anions from pairing. r²SCAN then aged each by keeping whichever of over 100 local disturbances lowered it, and r²SCAN+rVV10 relaxed it to zero stress. Plain r²SCAN then relaxed its atoms once more. Each site is a random Sc atom of a cell. The film only relaxes about the defect, and isn't melted or annealed with it, so an impurity that was there during growth may be bonded otherwise. Our plane-wave PAW DFT code relaxed each charge at fixed volume and spin, first in r²SCAN (500 eV) from distorted starts and from the neighbouring charges' structures, and then in HSE06 (450 eV) from the best of those, at Γ. Spin–orbit coupling and zero-point motion are left out. Charged cells have Kumagai and Oba's correction, and vertical levels that of Gake et al., both in our own code, with the film's dielectric constants from perturbation theory in r²SCAN, at Γ in one to three of its cells.", "known_error": "In our tests, mostly on vacancies, H and main-group guests in oxides and nitrides, a site's thermodynamic level in HSE06 moved by 0.05 eV in VASP at the same structures (root mean square), by 0.2 in a cell four times as large, and by 0.2 with 60% more starts, which moved a mean of six sites by 0.1. Most hardly moved, and a few by 1 eV or more. Those starts moved HSE06's vertical levels by 0.4 eV, and formation energies in both HSE06 and r²SCAN by 0.2, apart from two sites in Si₃N₄. Where we compared them, HSE06's gaps of such cells lay from about 1.5 eV under measured ones (SiO₂ and AlN) to about 1 over (Nb₂O₅), so whether a level near an edge is in a real film's gap isn't settled.", "check_against_measurements": "In HSE06, eleven vertical levels in amorphous oxides were 0.9 eV from measured absorption, photoemission and detrapping energies (root mean square), which misses our bar of 0.6, though an absorption also has the attraction that these leave out. The error in a change was 1.2 eV, against 2.1 for predicting none. HSE06's thermodynamic levels in two silicate glasses failed against redox potentials in melts: under 80% of pairs were in order, and changes were worse than predicting none. A melt compensates each charge and these cells don't, and the errors follow the defect's charge, by about 1 eV for each unit.", "warnings": ["Where a relaxed state has an unpaired hole on the film's anions, its spin was only tried parallel to the 4f shell's."], "definitions": "A level is the Fermi level at which two relaxed charges are equal in energy, whatever barrier lies between them. A vertical level keeps the atoms of its first charge, and has no attraction between electron and hole. Each method's edges are its own highest filled and lowest empty levels of the same cell with nothing added. They can be tail states, and they and the film's own traps can lie on the miscoordinated atoms that a fast quench leaves. U is the level at which a charge gains an electron less that at which it loses one. It is given only at sites where every carrier is on or beside the defect, and the spin on the Yb changes in both steps with no bond between anions made or broken, so its mean needn't be the difference of the mean levels. A carrier counts as spread if under about half of it lies in a sphere of 15 atoms' volume. So small a cell can't hold a shallow, hydrogen-like state. A state with no unpaired electron is spin-restricted. Each method has its own state of each charge, which is the lowest that it found, except that one with a spread carrier has to be 0.7 eV lower to count, and one with a carrier trapped elsewhere 0.5 eV. Charges that weren't tried can be lower, as the film itself can trap further carriers. A bond is any contact within 0.45 Å of the covalent radii's sum that no third atom bridges at over 80°. Formation energies have the Fermi level at the method's own valence edge, and exchange atoms with fcc Yb and hcp Sc. They leave out what the glass itself gained, where undoing the defect shows a gain. If the Yb held all the change, its formal valence would be the charge plus 3. An atom's spin or share is that in its Voronoi cell.", "charges_tried": ["+1", "0", "−1"], "site": "2 of 6", "place_angstrom": [6.23, 3.95, 0.29], "bonds_of_the_Sc_that_was_there_in_r2scan": "O at 2.05, O at 2.05, O at 2.07, O at 2.07, O at 2.21 Å", "the_host_cells_atoms_by_number_of_bonds_in_r2scan": {"O": {"3": 11, "4": 45, "5": 7}, "Sc": {"5": 8, "6": 30, "7": 4}}, "structure_before_relaxing_made_from_the_r2scan_host": {"lattice_angstrom": [[10.679, -0.24, -0.028], [-0.235, 10.701, 0.098], [-0.025, 0.101, 10.913]], "positions_angstrom": {"O1": [5.92, 8.95, 7.25], "O2": [6.5, 0.96, 1.56], "O3": [4.73, 3.15, 10.09], "O4": [3.81, 9.25, 5.46], "O5": [9.81, 4.94, 9.51], "O6": [1.84, 2.61, 9.66], "O7": [7.62, 6.35, 4.8], "O8": [2.94, 4.02, 7.15], "O9": [4.9, 6.62, 2.49], "O10": [10.43, 7.69, 9.77], "O11": [0.27, 3.4, 7.5], "O12": [9.78, 7.19, 1.46], "O13": [8.66, 9.43, 6.65], "O14": [5.4, 3.87, 2.18], "O15": [4.37, 1.11, 4.86], "O16": [0.79, 4.89, 5.34], "O17": [3.0, 8.47, 8.51], "O18": [10.64, 4.6, 1.45], "O19": [6.37, 9.04, 4.39], "O20": [2.04, 5.55, 9.33], "O21": [6.69, 1.15, 6.98], "O22": [1.56, 1.5, 5.84], "O23": [7.28, 8.79, 1.49], "O24": [6.85, 0.42, 9.81], "O25": [7.48, 5.99, 2.14], "O26": [5.34, 8.42, 10.46], "O27": [2.29, 5.14, 2.94], "O28": [6.1, 3.7, 5.0], "O29": [8.24, 4.05, 6.85], "O30": [1.29, 0.36, 8.32], "O31": [7.5, 6.68, 7.44], "O32": [1.8, 9.59, 10.68], "O33": [0.9, 9.57, 5.97], "O34": [9.41, 0.89, 8.47], "O35": [2.54, 3.85, 0.85], "O36": [9.06, 3.63, 4.31], "O37": [9.48, 1.37, 5.72], "O38": [9.7, -0.19, 11.23], "O39": [3.92, 1.31, 7.78], "O40": [8.08, 3.59, 1.12], "O41": [8.03, 8.69, 9.21], "O42": [1.45, 1.08, 0.92], "O43": [2.27, 7.43, 3.95], "O44": [7.36, 2.96, 9.67], "O45": [1.53, 10.26, 3.21], "O46": [9.19, 9.48, 3.32], "O47": [4.82, 6.32, 5.17], "O48": [4.97, 6.29, 7.97], "O49": [2.33, 6.69, 6.5], "O50": [10.19, 6.74, 4.07], "O51": [10.32, 6.41, 6.93], "O52": [7.57, 6.5, 10.36], "O53": [10.01, 2.49, 10.49], "O54": [8.98, 1.26, 2.2], "O55": [6.88, 1.05, 4.25], "O56": [2.14, 6.92, 0.93], "O57": [3.67, 1.61, 2.14], "O58": [4.33, 9.41, 2.17], "O59": [0.57, 2.4, 3.29], "O60": [5.45, 3.69, 7.64], "O61": [4.99, 5.65, 10.79], "O62": [4.11, 0.42, 10.58], "O63": [3.42, 3.53, 4.47], "Sc64": [9.56, 3.13, 2.46], "Sc65": [4.39, 2.8, 6.05], "Sc66": [9.19, 6.71, 8.6], "Sc67": [9.34, 5.32, 5.41], "Sc68": [2.61, 10.26, 1.5], "Sc69": [2.02, 2.23, 7.72], "Sc70": [4.03, 4.77, 8.87], "Sc71": [5.4, 2.01, 3.08], "Sc72": [3.97, 7.75, 6.91], "Sc73": [6.36, 5.16, 6.64], "Sc74": [5.76, 1.93, 8.77], "Sc75": [3.26, 2.12, 0.15], "Sc76": [9.01, 8.55, 0.05], "Sc77": [5.55, 10.08, 0.5], "Sc78": [1.72, 7.7, 9.99], "Sc79": [8.94, 5.42, 0.62], "Sc80": [-0.39, 10.89, 6.84], "Sc81": [1.17, 5.24, 7.44], "Sc82": [2.37, 3.09, 2.8], "Sc83": [7.77, 2.39, 5.55], "Sc84": [7.61, 10.4, 8.22], "Sc85": [6.18, 7.11, 0.94], "Sc86": [0.82, 4.22, 10.56], "Sc87": [7.37, 8.13, 5.98], "Sc88": [0.87, 7.71, 5.48], "Sc89": [8.61, 7.55, 3.05], "Sc90": [3.53, 5.56, 1.33], "Sc91": [5.51, 10.53, 5.68], "Sc92": [6.29, 7.58, 8.94], "Sc93": [2.85, 10.33, 9.07], "Sc94": [9.14, 3.12, 8.57], "Sc95": [0.04, 0.42, 2.34], "Sc96": [0.89, 6.57, 2.48], "Sc97": [4.29, 8.16, 3.73], "Sc98": [7.44, 10.43, 3.02], "Sc99": [6.1, 5.31, 3.58], "Sc100": [2.54, -0.04, 4.89], "Sc101": [2.83, 5.45, 4.86], "Sc102": [0.22, 2.91, 5.29], "Sc103": [8.21, 1.5, 0.21], "Sc104": [0.36, 1.0, 10.06], "Yb105": [6.23, 3.95, 0.29]}}, "gap_in_hse06_ev": 5.66, "gap_in_r2scan_ev": 4.41, "levels": [{"charges": "+1/0", "above_valence_edge_in_hse06_ev": 0.85, "below_conduction_edge_in_hse06_ev": 4.82, "above_valence_edge_in_r2scan_ev": 0.01, "notes_on_hse06": ["Here a carrier lies mainly on the film's atoms beyond the defect's first neighbours at charge +1, in a trap that the film has anyway or that the defect made."]}, {"charges": "0/−1", "above_valence_edge_in_hse06_ev": 4.4, "below_conduction_edge_in_hse06_ev": 1.27, "above_valence_edge_in_r2scan_ev": 2.95}], "vertical_levels": [{"from_charge": "0", "to_charge": "−1", "above_valence_edge_in_hse06_ev": 5.34, "below_conduction_edge_in_hse06_ev": 0.32}, {"from_charge": "−1", "to_charge": "0", "above_valence_edge_in_hse06_ev": 3.37, "below_conduction_edge_in_hse06_ev": 2.29}], "states_in_hse06": [{"charge": "+1", "unpaired_electrons": 2, "carriers": "some trapped elsewhere in the film", "lowest_of_the_charges_tried_at_fermi_levels": "below 0.85 eV", "formation_energy_in_r2scan_ev": 1.04, "correction_included_in_hse06_ev": 0.21, "bonds_of_the_added_Yb": "O at 2.16, O at 2.17, O at 2.17, O at 2.19, O at 2.26, O at 2.58, O at 2.88 Å", "atoms_with_most_spin": [{"atom": "Yb105", "spin": 0.99}, {"atom": "O34", "spin": 0.61, "from_the_added_atom_angstrom": 5.3, "bonds": "Sc at 2.09, Sc at 2.24, Sc at 2.24, Sc at 2.80 Å"}, {"atom": "O37", "spin": 0.36, "from_the_added_atom_angstrom": 6.7, "bonds": "Sc at 2.05, Sc at 2.06, Sc at 2.06 Å"}], "other_minima": [{"uncorrected_energy_over_this_in_hse06_ev": 0.34, "unpaired_electrons": 2}], "unpaired_electrons_tried_in_either_method": [2], "starts": {"HSE06": 4, "r²SCAN": 8}, "largest_force_ev_per_angstrom": 0.033, "relaxed_positions_of_atoms_that_moved_over_0.15_angstrom": {"O34": [9.29, 1.0, 8.14], "O37": [9.44, 1.37, 5.94], "O52": [7.48, 6.36, 10.37], "O53": [10.03, 2.41, 10.34], "O61": [4.85, 5.77, 10.74], "Sc84": [7.5, 10.3, 8.16], "Sc104": [0.51, 0.95, 10.2], "Yb105": [6.32, 4.1, 0.24]}}, {"charge": "0", "unpaired_electrons": 1, "carriers": "on or beside the defect", "lowest_of_the_charges_tried_at_fermi_levels": "above 0.85 eV and below 4.40 eV", "formation_energy_in_r2scan_ev": 1.05, "bonds_of_the_added_Yb": "O at 2.16, O at 2.16, O at 2.17, O at 2.19, O at 2.27, O at 2.59, O at 2.93 Å", "atoms_with_most_spin": [{"atom": "Yb105", "spin": 0.99}], "unpaired_electrons_tried_in_either_method": [1], "starts": {"HSE06": 2, "r²SCAN": 8}, "largest_force_ev_per_angstrom": 0.024, "relaxed_positions_of_atoms_that_moved_over_0.15_angstrom": {"O52": [7.44, 6.34, 10.38], "O61": [4.82, 5.75, 10.74]}}, {"charge": "−1", "unpaired_electrons": 0, "carriers": "on or beside the defect", "lowest_of_the_charges_tried_at_fermi_levels": "above 4.40 eV", "formation_energy_in_r2scan_ev": 4.0, "correction_included_in_hse06_ev": -0.03, "bonds_of_the_added_Yb": "O at 2.23, O at 2.24, O at 2.26, O at 2.31, O at 2.37, O at 2.76, O at 2.92 Å", "unpaired_electrons_tried_in_either_method": [0], "starts": {"HSE06": 1, "r²SCAN": 9}, "largest_force_ev_per_angstrom": 0.049, "relaxed_positions_of_atoms_that_moved_over_0.15_angstrom": {"O3": [4.62, 3.16, 9.97], "O14": [5.25, 3.91, 2.34], "O61": [4.76, 5.83, 10.71]}}]}